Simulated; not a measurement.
{"series": "SiOCH3* → CH3O* + Si*, on the clean faces of conductors", "what_changes": "the face", "about": "These values are gathered from the members' own records, and the series may have further members that aren't given here. A pair of members is compared in the methods that have both. The methods disagree on it if two put it in opposite orders, each by more than any stated margin, and it's otherwise too close to tell if one is within that margin. Signs are counted likewise. A percentage is null where the mean size is within the margin. Agreement between methods doesn't show that they're right.", "quantities": [{"quantity": "the reaction's energy, in eV", "methods_and_checks": ["Plane-wave PAW DFT. rev-vdW-DF2 made the structures and vibrations, from starts that learned potentials proposed, and r²SCAN+rVV10, optB88-vdW and RPBE are single points on those structures. optB88-vdW is close kin to rev-vdW-DF2, so their agreement shows little, and RPBE has no dispersion, so it binds large fragments too weakly. A star marks what is adsorbed. Each fragment is alone in its cell on a clean face, where a film that grows is crowded and rough. Energies are electronic, with no zero-point energy unless they say so. Against 9 binding energies of H, O and small molecules on Ru, Rh and Ir, derived from measurements, the mean absolute error was 0.33 eV (29% of the mean size) in rev-vdW-DF2, 0.49 (43%) in r²SCAN+rVV10, 0.33 (29%) in optB88-vdW and 0.29 (25%) in RPBE. In rev-vdW-DF2, all of them were too strong. RPBE's error is mostly that of NH₃ and two alkanes, which it binds too weakly or not at all. In rev-vdW-DF2, 7 differences between them of over 0.2 eV (0.61 on average) were 25% off, and 100% had the right sign. So rev-vdW-DF2 missed our pass mark (0.2 eV and 25%, with differences under 50% off and 85% right in sign). Trends between faces are barely tested. No measured case had a halogen, a precursor or a large ligand, or was on Mo or a compound."], "members": [{"member": "HfSi(210)", "rev-vdW-DF2": -0.24, "r²SCAN+rVV10": -0.29, "optB88-vdW": -0.21, "RPBE": -0.46}, {"member": "NbSi₂(10-12)", "rev-vdW-DF2": -0.1, "r²SCAN+rVV10": -0.12, "optB88-vdW": -0.2, "RPBE": 0.11}, {"member": "TaSi₂(10-12)", "rev-vdW-DF2": -0.17, "r²SCAN+rVV10": -0.17, "optB88-vdW": -0.25, "RPBE": 0.0}, {"member": "ZrSi₂(021)", "rev-vdW-DF2": -0.4, "r²SCAN+rVV10": -0.42, "optB88-vdW": -0.47, "RPBE": -0.14}], "agreement": {"margin": 0.05, "all methods but RPBE": {"on_each_member's_sign": {"agree": 4, "disagree": 0}, "on_each_pair's_order": {"agree": 3, "disagree": 0, "too_close_to_tell": 3}}, "all methods": {"on_each_member's_sign": {"agree": 2, "disagree": 1, "too_close_to_tell": 1}, "on_each_pair's_order": {"agree": 2, "disagree": 1, "too_close_to_tell": 3}}, "r²SCAN+rVV10 against rev-vdW-DF2": {"on_each_member's_sign": {"agree": 4, "disagree": 0}, "on_each_pair's_order": {"agree": 5, "disagree": 0, "too_close_to_tell": 1}, "mean_difference": -0.0225, "mean_absolute_difference_as_percent_of_the_mean_size": 9.9, "mean_absolute_difference_in_changes_between_members_as_percent_of_their_mean_size": 15.5}, "optB88-vdW against rev-vdW-DF2": {"on_each_member's_sign": {"agree": 4, "disagree": 0}, "on_each_pair's_order": {"agree": 3, "disagree": 0, "too_close_to_tell": 3}, "mean_difference": -0.055, "mean_absolute_difference_as_percent_of_the_mean_size": 30.8, "mean_absolute_difference_in_changes_between_members_as_percent_of_their_mean_size": 41.2}, "RPBE against rev-vdW-DF2": {"on_each_member's_sign": {"agree": 2, "disagree": 1, "too_close_to_tell": 1}, "on_each_pair's_order": {"agree": 5, "disagree": 1}, "mean_difference": 0.105, "mean_absolute_difference_as_percent_of_the_mean_size": 94.5, "mean_absolute_difference_in_changes_between_members_as_percent_of_their_mean_size": 152.6}}}, {"quantity": "the barrier, as the rise from the reactants to the highest of them, the top and the products, in eV", "methods_and_checks": ["Plane-wave PAW DFT. rev-vdW-DF2 made the structures and vibrations, from starts that learned potentials proposed, and r²SCAN+rVV10, optB88-vdW and RPBE are single points on those structures. optB88-vdW is close kin to rev-vdW-DF2, so their agreement shows little, and RPBE has no dispersion, so it binds large fragments too weakly. A star marks what is adsorbed. Each fragment is alone in its cell on a clean face, where a film that grows is crowded and rough. Energies are electronic, with no zero-point energy unless they say so. Against 15 barriers of small molecules on Ru, Rh, Ir and NiAl, derived from measurements (three are those of functionals that match molecular beams, one of them RPBE), the mean absolute error was 0.41 eV (46% of the mean size) in rev-vdW-DF2, 0.50 (55%) in r²SCAN+rVV10, 0.35 (39%) in optB88-vdW and 0.16 (18%) in RPBE. On average rev-vdW-DF2 put the 7 from the gas 0.56 eV (77%) too low, the 5 splittings on the surface 0.29 eV (31%) too low and the 3 recombinations 0.28 eV (22%) too high. In rev-vdW-DF2, 29 differences between them of over 0.2 eV (0.87 on average) were 58% off, and 86% had the right sign. So rev-vdW-DF2 missed our pass mark (0.2 eV and 25%, with differences under 50% off and 85% right in sign). RPBE met it. Trends between faces are barely tested. No measured case had a halogen, a precursor or a large ligand, or was on Mo or a silicide."], "members": [{"member": "HfSi(210)", "rev-vdW-DF2": 0.44, "r²SCAN+rVV10": 0.5, "optB88-vdW": 0.42, "RPBE": 0.33}, {"member": "NbSi₂(10-12)", "rev-vdW-DF2": 0.88, "r²SCAN+rVV10": 1.11, "optB88-vdW": 0.86, "RPBE": 1.14}, {"member": "TaSi₂(10-12)", "rev-vdW-DF2": 0.76, "r²SCAN+rVV10": 0.89, "optB88-vdW": 0.78, "RPBE": 0.97}, {"member": "ZrSi₂(021)", "rev-vdW-DF2": 1.05, "r²SCAN+rVV10": 1.28, "optB88-vdW": 0.98, "RPBE": 1.4}], "agreement": {"margin": 0.05, "all methods but RPBE": {"on_each_member's_sign": {"agree": 4, "disagree": 0}, "on_each_pair's_order": {"agree": 6, "disagree": 0}}, "all methods": {"on_each_member's_sign": {"agree": 4, "disagree": 0}, "on_each_pair's_order": {"agree": 6, "disagree": 0}}, "r²SCAN+rVV10 against rev-vdW-DF2": {"on_each_member's_sign": {"agree": 4, "disagree": 0}, "on_each_pair's_order": {"agree": 6, "disagree": 0}, "mean_difference": 0.163, "mean_absolute_difference_as_percent_of_the_mean_size": 20.8, "mean_absolute_difference_in_changes_between_members_as_percent_of_their_mean_size": 31.3}, "optB88-vdW against rev-vdW-DF2": {"on_each_member's_sign": {"agree": 4, "disagree": 0}, "on_each_pair's_order": {"agree": 6, "disagree": 0}, "mean_difference": -0.0225, "mean_absolute_difference_as_percent_of_the_mean_size": 4.2, "mean_absolute_difference_in_changes_between_members_as_percent_of_their_mean_size": 13.8}, "RPBE against rev-vdW-DF2": {"on_each_member's_sign": {"agree": 4, "disagree": 0}, "on_each_pair's_order": {"agree": 6, "disagree": 0}, "mean_difference": 0.177, "mean_absolute_difference_as_percent_of_the_mean_size": 29.7, "mean_absolute_difference_in_changes_between_members_as_percent_of_their_mean_size": 73.3}}}]}